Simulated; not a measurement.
{"formula": "Ti6PdSe2", "space_group": "P-62m", "property": "relaxed structure and formation energy", "method": {"name": "r²SCAN", "program": "dft", "known_error": "On compounds other than oxides and halides in our tests, it missed measured formation enthalpies by 0.06 eV per atom and volumes by 1.6% on average. Its competing phases and elements may have used any of our builds. Put on one zero, their energies agreed within 0.13 meV per atom in nine of ten, but about one magnetic run in fifty ended in another state."}, "notes": ["A learned potential took the relaxation's first steps, and DFT finished it. No distortion of lower symmetry was looked for, except any that an order of spins or orbitals brings, so the crystal may be unstable against one.", "The hull is built from a list of measured and predicted phases of these elements, in the same method. Most of those were relaxed by a learned potential and then loosely by DFT, which in a few left the potential's cell as it was.", "In our tests the cohesive energies of 22 transition metals missed by 0.4 eV per atom on average, and a compound carries its elements' errors in proportion.", "The states at the Fermi level are averaged over about 0.1 eV.", "A label such as Ti1 counts that element's sites, in the structure's order.", "Our list of phases has no other structure of this formula, so none was compared."], "structure": {"cell": {"a": 6.975, "c": 3.465}, "sites": [["Ti", "3f", 0.4172, 0, 0], ["Ti", "3g", 0.7392, 0, 0.5], ["Pd", "1a", 0, 0, 0], ["Se", "2d", "1/3", "2/3", 0.5]], "relaxed_in": "r²SCAN", "before_relaxation": {"source": "a calculated one from the Open Quantum Materials Database", "space_group": "P-62m", "cell": {"a": 6.986, "c": 3.459}, "sites": [["Ti", "3f", 0.4162, 0, 0], ["Ti", "3g", 0.7386, 0, 0.5], ["Pd", "1a", 0, 0, 0], ["Se", "2d", "1/3", "2/3", 0.5]]}}, "values": {"formation_energy_eV_per_atom": -0.693, "energy_above_hull_meV_per_atom": 76, "cohesive_energy_eV_per_atom": 4.83, "band_gap_eV": 0.0, "states_at_fermi_level_per_eV_per_atom": 0.48, "unenhanced_sommerfeld_coefficient_mJ_per_K2_per_mol_of_atoms": 1.12, "density_g_per_cm3": 6.27, "volume_Å3_per_atom": 16.22, "magnetic_order": "none", "dimensions_of_bonding": 3, "is_polar": false, "nearest_neighbours_Å": {"Ti–Pd": 2.51, "Ti–Se": 2.61}, "neighbours": {"Ti1": "4 Se at 2.72 Å, 8 Ti (2 at 2.84, 4 at 3.08 and 2 at 3.46 Å) and 1 Pd at 2.91 Å", "Ti2": "2 Pd at 2.51 Å, 2 Se at 2.61 Å and 10 Ti at 2.84 to 3.46 Å", "Pd": "9 Ti (6 at 2.51 and 3 at 2.91 Å)", "Se": "9 Ti (3 at 2.61 and 6 at 2.72 Å)"}, "shortest_distances_of_other_pairs_Å": {"Pd–Pd": 3.46}, "lowest_mixture_of_other_formulas": [{"formula": "Ti2Se", "space_group": "Pnnm", "share_of_atoms": 0.667, "formation_energy_eV_per_atom": -0.927, "structure_is_from": "the Materials Project"}, {"formula": "Ti2Pd", "space_group": "I4/mmm", "share_of_atoms": 0.333, "formation_energy_eV_per_atom": -0.453, "structure_is_from": "the Materials Project"}], "energy_above_that_mixture_meV_per_atom": 76}, "notes_on_the_results": {"notes": ["Through its 4 Se, Ti1 shares edges with 8 Ti, and corners with 16 Ti (Ti–Se–Ti 71 to 140°). Through its 2 Se, Ti2 shares edges with 2 Ti, and corners with 12 Ti (Ti–Se–Ti 71 to 140°). That count leaves out Pd.", "The formation energy is relative to ω-Ti (lower in r²SCAN than its usual form), fcc Pd (ferromagnetic in r²SCAN, unlike the real metal; the moments lower that metal by about 10 meV per Pd atom) and trigonal Se.", "No lower state came from starting with parallel spins."]}, "run_times": {"relaxation_and_ground_state": ["The learned potential PET-MAD, first guess at the structure, which DFT may not use (9 atoms): 12 s on 4 vCPUs (Intel Xeon).", "r²SCAN single point, 5 runs (9 atoms): from 11 s (250 k-points, light settings) to 25 s (686 k-points) on 4 vCPUs, summing to 92 s.", "r²SCAN relaxation (9 atoms, 297 k-points, 6 steps): 25 s on 4 vCPUs (AMD EPYC).", "r²SCAN single point with band energies (9 atoms, 396 k-points, bands at 158 k-points): 11 s on 16 vCPUs (AMD EPYC).", "Together these used 12 vCPU-minutes."]}}